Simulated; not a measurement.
{"formula": "V3Mn2Al3", "space_group": "Immm", "property": "magnetic moments under pressure", "method": {"name": "r²SCAN, from cells of slightly less and more volume with the shape and atoms relaxed, at 0 K", "program": "dft", "known_error": "In our tests of r²SCAN on three strongly magnetic metals, the net moment's fall with pressure was within 12% of the measured one in two of them, but three times too small in YFe₂, and in 29 crystals whose d ln m/d ln V was 1 or more, another meta-GGA found no magnetic order in half, and typically differed by a factor of two in the rest."}, "notes": ["r²SCAN can give V, Cr or Mn moments that are too large, or that the real metal lacks, and may then make it far too soft. In one test, on ten metals in which a third or more of the atoms were of those elements and had at least 1 μB, three bulk moduli were 24 to 43% below the measured ones, and the rest within 18%.", "The remaining notes are on the crystal's structure and ground state.", "r²SCAN can give a metal moments that are too large, or that the real one lacks, and can choose the wrong order.", "r²SCAN's large moments on V made several metals' volumes over 5% too large in our tests."], "structure": {"cell": {"a": 4.164, "b": 4.242, "c": 12.692}, "sites": [["V", "2a", 0, 0, 0], ["V", "4j", 0.5, 0, 0.1321], ["Mn", "4i", 0, 0, 0.2477], ["Al", "2c", 0.5, 0.5, 0], ["Al", "4j", 0.5, 0, 0.3673]], "relaxed_in": "r²SCAN", "starting_structure": "a calculated one from the Alexandria database"}, "values": {"log_moment_slope_with_log_volume": 1.48, "hydrostatic_bulk_modulus_GPa": 109}, "ground_state": {"method": "r²SCAN", "program": "dft", "energy_above_hull_meV_per_atom": 34, "magnetic_order": "ferrimagnetic"}, "notes_on_the_results": {"notes": ["With 2% less and more volume (steps of 0.02 in ln V), and the shape and atoms relaxed, in the same magnetic order, the pressure changes by +2.26 and −2.11 GPa, which is a bulk modulus of 109 GPa. Each 1% of volume changes a by 0.32%, b by 0.31% and c by 0.37%.", "The integral of the spin density's size, which is 1.56 μB per atom, changes by −3.05% when squeezed and by +2.88% when stretched, so d ln m/d ln V is 1.48. The net moment changes by −0.073 and +0.062 μB per formula unit."]}, "run_times": {"this_property": ["r²SCAN relaxation in a fixed cell, 8 runs (8 atoms, 768 k-points, spin-polarised): from 14 s (1 step) to 39 s (3 steps) on 16 vCPUs, summing to 3.2 min."]}}